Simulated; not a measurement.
{"formula": "Zr2Pd4Cu3", "space_group": "C2/m", "property": "orbital make-up of the electronic states", "method": {"name": "r²SCAN, with Löwdin's projections of the states", "program": "our DFT code", "known_error": "In our tests on 61 crystals, our DFT code and VASP agreed within 0.05 eV on a centre and 1 point on a share nine times in ten, but another choice of orbitals often changes a share by 10 to 60% of itself, and typically moves a centre by 0.1 eV, or by 0.3 for an early metal's d and 0.7 for a metal's p."}, "notes": ["Our DFT code projects the states on free atoms' orbitals, made orthogonal by Löwdin's method, and our own script averages over energy, so counts and shares are approximate.", "A shell's centre is the mean energy of the middle 80% of its filled states, over all its element's atoms, and its marks are the means around their 10% and 90% points. Its count includes its share of the bonds, so a formally empty shell has one too.", "Energies are from the Fermi level, and states are counted down to −12 eV, or −17 for Zr 4d. A shell may have gaps between its marks, so its centre is a mean and needn't be a level. Weight in a distant band can pull a mark far out, and the centre too.", "Densities of states are of both spins, and are converged to about 5%, except beside narrow peaks and in dips. Those at the Fermi level are averaged over about 0.1 eV, so beside a steep edge they take in its tail.", "The rest of the states lies in shells that aren't named, such as most elements' outer s, or in no orbital, as between the atoms. Most metals' empty p shells aren't projected on, so their neighbours' counts and shares take in part of that weight."], "structure": {"cell": {"a": 8.735, "b": 3.959, "c": 8.295, "beta": 108.37}, "sites": [["Zr", "4i", 0.3235, 0, 0.7705], ["Pd", "4i", 0.0169, 0, 0.3396], ["Pd", "4i", 0.3396, 0, 0.1109], ["Cu", "2a", 0, 0, 0], ["Cu", "4i", 0.3457, 0, 0.4485]], "relaxed_in": "r²SCAN", "starting_structure": "a calculated one from the Alexandria database"}, "values": {"filled_shells": {"Zr 4d": {"electrons_per_atom": 3.0, "centre_eV": -2.84, "lower_mark_eV": -5.2, "upper_mark_eV": -0.3}, "Pd 4d": {"electrons_per_atom": 9.3, "centre_eV": -3.47, "lower_mark_eV": -5.0, "upper_mark_eV": -1.8}, "Cu 3d": {"electrons_per_atom": 9.7, "centre_eV": -2.91, "lower_mark_eV": -4.3, "upper_mark_eV": -1.9}}, "states_at_the_fermi_level_per_eV_per_atom": 0.46, "mean_states_per_eV_per_atom_in_ranges_from_the_fermi_level": {"−1.5 to 0 eV": 0.51, "−0.3 to 0 eV": 0.47, "0 to 0.3 eV": 0.49, "0 to 1.5 eV": 0.42}, "shares_at_the_fermi_level_percent": {"Zr 4d": 42, "Pd 4d": 17, "Cu 3d": 7, "the rest": 34}, "states_at_the_fermi_level_per_eV_per_atom_of_its_element": {"Zr 4d": 0.86, "Pd 4d": 0.17, "Cu 3d": 0.099}}, "ground_state": {"method": "r²SCAN", "program": "our DFT code", "energy_above_hull_meV_per_atom": 79, "magnetic_order": "none"}, "notes_on_the_results": {"notes": ["Within 1.5 eV of the Fermi level the density of states, per eV and atom and averaged over about 0.1 eV, is highest (0.83) at the lower end of that range. Within 1.5 eV of the Fermi level it is lowest (0.21) at +0.75 eV."]}, "run_times": {"this_property": ["Our DFT code, r²SCAN single point with density of states (9 atoms, 500 k-points, 2,916-point k-mesh for the density of states): 63 s on 16 vCPUs (Intel Xeon)."]}}